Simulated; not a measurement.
{"formula": "Cu3(P2O7)2", "space_group": "P2_1/c", "property": "magnetic ground state among collinear orders", "method": {"name": "r²SCAN", "program": "dft", "known_error": "On oxides and halides that come out as metals without a U in our tests, it told rightly whether a magnet has a net moment or is an antiferromagnet in 25 of 44, and gave moments to 32 of 38 that have no magnetic order. Its competing phases and elements may have used any of our builds. Put on one zero, their energies agreed within 0.13 meV per atom in nine of ten, but about one magnetic run in fifty ended in another state."}, "notes": ["The moments are spins alone, and a site's is that within a sphere whose radius is about 0.4 of its atom's shortest bond.", "A label such as Cu1 counts that element's sites, in the structure's order.", "Without a U, r²SCAN can turn an insulating oxide or halide with moments into a metal.", "r²SCAN can give a metal moments that are too large, or that the real one lacks, and can choose the wrong order."], "caution": "Some of these results are doubtful; see the notes after them.", "structure": {"cell": {"a": 6.977, "b": 8.492, "c": 9.278, "beta": 110.31}, "sites": [["Cu", "2a", 0, 0, 0], ["Cu", "4e", 0.1938, 0.1326, 0.5139], ["P", "4e", 0.08, 0.7279, 0.7986], ["P", "4e", 0.3921, 0.5, 0.7923], ["O", "4e", 0.0046, 0.1108, 0.6139], ["O", "4e", 0.0225, 0.2171, 0.8795], ["O", "4e", 0.0922, 0.606, 0.3533], ["O", "4e", 0.2855, 0.0432, 0.1257], ["O", "4e", 0.3053, 0.6654, 0.8269], ["O", "4e", 0.3622, 0.1258, 0.4011], ["O", "4e", 0.3808, 0.027, 0.6774]], "relaxed_in": "r²SCAN", "starting_structure": "a calculated one from the Alexandria database"}, "values": {"magnetic_order": "ferromagnetic", "kind_of_order_is_decided_in_this_method": true, "net_moment_μB_per_formula_unit": 1.0, "magnetisation_T": 0.045, "site_moments_μB": {"Cu1": 0.92, "Cu2": -0.2, "O2": 0.06, "O3": 0.08, "O4": 0.07}, "spin_polarisation_at_fermi_level_percent": -100, "whole_band_gap_of_the_insulating_spin_eV": 0.98, "list_of_orders": [{"order": "parallel spins", "energy_meV_per_magnetic_atom": 0}, {"order": "spins opposed in all of the Cu1–Cu1 pairs at 6.29 Å and all at 6.98 Å", "energy_meV_per_magnetic_atom": 16.1}, {"order": "spins opposed in none of the Cu1–Cu1 pairs at 6.29 Å and all at 6.98 Å", "energy_meV_per_magnetic_atom": 18.3}, {"order": "spins opposed in all of the Cu1–Cu1 pairs at 6.29 Å and none at 6.98 Å", "energy_meV_per_magnetic_atom": 29}]}, "ground_state": {"method": "r²SCAN", "program": "dft", "energy_above_hull_meV_per_atom": 57}, "notes_on_the_results": {"notes": ["By their coarse meshes of k-points, the list's energies can be several meV off.", "The polarisation is averaged over about 0.1 eV, and is negative since it favours the minority spin.", "Learned potentials relaxed some other structures of this formula and put them higher, and DFT didn't calculate them, so one may still be lower.", "This is the lowest state found from 11 collinear starts. The list's distances and energies, per magnetic atom, are from rougher runs with fewer k-points, on the structure relaxed from parallel spins. With the two compared states relaxed and with the full k-points, the best other state (spins opposed in none of the pairs at 6.29 Å and all at 6.98 Å) lies 9.6 meV per magnetic atom higher. The list leaves out the state without moments, which lies at +381. The atoms that count as magnetic here are 1/3 of the Cu.", "It is a half-metal, with its gap in the majority spin."]}}